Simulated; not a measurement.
{"formula": "Y2Cr2O7", "space_group": "I4_1/a", "property": "band gap", "method": {"name": "HSE06, without phonons or spin–orbit coupling", "program": "dft", "known_error": "In our tests on 44 magnetic insulators of 3d metals, HSE06 missed the measured gap, mostly an edge of absorption, by 0.7 eV on average, and was usually too wide."}, "notes": ["The least direct gap is taken within one spin.", "HSE06's band edges were sought on its k-mesh, at points where the ground state's bands lie at or near their edges, and where its own levels pointed to a narrower gap. So a place that symmetry doesn't fix is usually taken from those bands, and is only rough.", "HSE06 can hold up moments and open a false gap in a compound that is really a metal, as many with one d electron or a mixed valence are.", "Coordinates of k are in the reciprocal axes of the conventional cell.", "The remaining notes are on the crystal's structure and ground state.", "r²SCAN+U can choose the wrong magnetic order, or give one to a crystal that really has none."], "caution": "The crystal's structure or ground state is in some doubt; see the notes after the results.", "structure": {"origin_choice": 2, "cell": {"a": 7.036, "c": 9.936}, "sites": [["Y", "8c", 0, 0, 0], ["Cr", "8d", 0, 0, 0.5], ["O", "4a", 0, 0.25, 0.125], ["O", "8e", 0, 0.25, 0.422], ["O", "16f", 0.2021, 0.0471, 0.6306]], "relaxed_in": "r²SCAN+U (U = 1 eV on Cr)", "starting_structure": "a calculated one from the Alexandria database"}, "values": {"band_gap_eV": 1.99, "gap_type": "indirect", "valence_top_at": "near k = (0.7, 0.26, 0)", "conduction_bottom_at": "Γ", "least_direct_gap_eV": 2.26, "least_direct_gap_at": "Γ", "sizes_of_the_largest_moments_within_atomic_spheres_μB": {"Cr": 1.73}}, "ground_state": {"method": "r²SCAN+U", "program": "dft", "energy_above_hull_meV_per_atom": 38, "band_gap_eV": 0.44, "magnetic_order": "ferromagnetic"}, "notes_on_the_results": {"notes": ["Both edges belong to the majority spin.", "The remaining notes are on the crystal's structure and ground state.", "Learned potentials relaxed some other structures of this formula and put them higher, and DFT didn't calculate them, so one may still be lower."]}, "run_times": {"this_property": ["HSE06 single point with band energies (22 atoms, 3×3×3 k-mesh, bands at 7 k-points, spin-polarised): 52 s on 16 vCPUs (AMD EPYC)."]}}